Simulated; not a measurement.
{"formula": "Ca2GaVO6", "space_group": "P2_1/c", "property": "orbital make-up of the electronic states", "method": {"name": "r²SCAN, with Löwdin's projections of the states", "program": "our DFT code", "known_error": "In our tests on 61 crystals, our DFT code and VASP agreed within 0.05 eV on a centre and 1 point on a share nine times in ten, but another choice of orbitals often changes a share by 10 to 60% of itself, and typically moves a centre by 0.1 eV, or by 0.3 for an early metal's d and 0.7 for a metal's p."}, "notes": ["Our DFT code projects the states on free atoms' orbitals, made orthogonal by Löwdin's method, and our own script averages over energy, so counts and shares are approximate.", "A shell's centre is the mean energy of the middle 80% of its filled states, over all its element's atoms, and its marks are the means around their 10% and 90% points. Its count includes its share of the bonds, so a formally empty shell has one too.", "What a shell has below the lowest energy that is counted, as in the 2s bands of N, O and F, is left out, so its count can be short.", "Energies are from the valence-band top, and states are counted down to −12 eV, or −17 for Ga 4s. A shell may have gaps between its marks, so its centre is a mean and needn't be a level. Weight in a distant band can pull a mark far out, and the centre too.", "The shares of the highest filled and the lowest empty state are means over any states that are degenerate with them. Those within 0.3 eV can differ, since a flatter band nearby can outweigh that state.", "The rest of the states lies in shells that aren't named, such as most elements' outer s, or in no orbital, as between the atoms. Most metals' empty p shells aren't projected on, so their neighbours' counts and shares take in part of that weight.", "The empty d shell of Ca is projected on for the shares, and not for the counts.", "The d shell of Ca is wide enough to take in part of the neighbours' states, so its weight in the filled states can be too high.", "The remaining notes are on the crystal's structure and ground state.", "In our tests on thirteen oxides of pentavalent V, the gap in r²SCAN was from 13% narrower than the measured one to 30% wider, and more often wider."], "structure": {"cell": {"a": 5.296, "b": 5.364, "c": 9.187, "beta": 125.14}, "sites": [["Ca", "4e", 0.2575, 0.0406, 0.7494], ["Ga", "2a", 0, 0, 0], ["V", "2d", 0.5, 0, 0.5], ["O", "4e", 0.1854, 0.0148, 0.2564], ["O", "4e", 0.2547, 0.7058, 0.0365], ["O", "4e", 0.3333, 0.2181, 0.0378]], "relaxed_in": "r²SCAN", "starting_structure": "a calculated one from the Alexandria database"}, "values": {"filled_shells": {"Ga 4s": {"electrons_per_atom": 0.5, "centre_eV": -6.1, "lower_mark_eV": -6.4, "upper_mark_eV": -4.3}, "Ga 4p": {"electrons_per_atom": 0.7, "centre_eV": -3.86, "lower_mark_eV": -4.7, "upper_mark_eV": -1.5}, "V 3d": {"electrons_per_atom": 2.9, "centre_eV": -3.51, "lower_mark_eV": -4.9, "upper_mark_eV": -1.8}, "O 2p": {"electrons_per_atom": 5.0, "centre_eV": -2.0, "lower_mark_eV": -4.5, "upper_mark_eV": -0.3}}, "shares_within_0.3_eV_of_the_valence_band_top_percent": {"O 2p": 95, "Ca 3d": 2, "V 3d": 1, "the rest": 2}, "shares_within_0.3_eV_of_the_conduction_band_bottom_percent": {"V 3d": 74, "O 2p": 20, "Ca 3d": 2, "Ga 4p": 1, "the rest": 3}, "shares_of_the_highest_filled_state_percent": {"O 2p": 95, "Ca 3d": 2, "the rest": 2}, "shares_of_the_lowest_empty_state_percent": {"V 3d": 78, "O 2p": 16, "Ca 3d": 3, "the rest": 4}}, "ground_state": {"method": "r²SCAN", "program": "our DFT code", "energy_above_hull_meV_per_atom": 65, "magnetic_order": "none"}, "run_times": {"this_property": ["Our DFT code, r²SCAN single point with density of states, 2 runs (20 atoms, 100 k-points, 968-point k-mesh for the density of states): 35 s each on 16 vCPUs (AMD EPYC).", "Of these, the runs added for the analysis of the shells (methods run: r²SCAN) used 9.3 vCPU-minutes.", "Of these, the runs added for the analysis of the band edges (methods run: r²SCAN) used 9.3 vCPU-minutes.", "A calculation may also rest on runs that weren't added for it."]}}